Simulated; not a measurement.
{"formula": "Lu3Ir3Ga8", "space_group": "Immm", "property": "Mössbauer parameters", "of": {"nucleus": "193Ir"}, "method": {"name": "r²SCAN", "program": "dft", "known_error": "These runs use's own PAW data, which differ from the ground state's."}, "notes": ["Spin–orbit coupling is left out, which can move the gradients at and beside Lu and Ir. In our tests it moved some heavy elements' by next to nothing, and Bi's in Bi₂Se₃ by over half."], "values": {"sites": {"Ir1": {"isomer_shift_mm_per_s": 0.0, "quadrupole_splitting_mm_per_s": -1.03, "Vzz_1e21_V_per_m2": -6.62, "asymmetry": 0.26, "Vzz_axis": "along b"}, "Ir2": {"isomer_shift_mm_per_s": -0.39, "quadrupole_splitting_mm_per_s": -1.01, "Vzz_1e21_V_per_m2": -6.51, "asymmetry": 0.24, "Vzz_axis": "along c"}}, "mean_isomer_shift_mm_per_s": -0.26}, "structure": {"cell": {"a": 4.122, "b": 9.687, "c": 12.214}, "sites": [["Lu", "2a", 0, 0, 0], ["Lu", "4i", 0, 0, 0.3328], ["Ir", "2d", 0.5, 0, 0.5], ["Ir", "4h", 0, 0.2236, 0.5], ["Ga", "8l", 0, 0.2848, 0.1241], ["Ga", "8l", 0, 0.3715, 0.3287]], "relaxed_in": "r²SCAN", "starting_structure": "a calculated one from the Materials Project"}, "ground_state": {"method": "r²SCAN", "program": "dft", "energy_above_hull_meV_per_atom": 73, "magnetic_order": "none"}, "notes_on_the_results": {"notes": ["The parameters are for atoms at rest. Velocities are for the γ ray of 73 keV. The splitting has the sign of eQVzz, for the ground level's tabulated quadrupole moment Q of +751 mb (Stone, IAEA, INDC(NDS)-0833, 2021). A site's number counts its element's sites in the structure's order.", "By Löwdin's projections in the DFT code, Ir1's d orbitals hold 8.04 electrons, and dxy + dx²−y² − (dxz + dyz)/2 − dz² is +0.09, with z along the axis of Vzz; Ir2's d orbitals hold 8.08 electrons, and dxy + dx²−y² − (dxz + dyz)/2 − dz² is −0.02, with z along the axis of Vzz. These counts move charge from anions to cations, so they compare only between sites with like neighbours, and to about 0.03 electron. A positive imbalance makes Vzz more positive, but uneven p orbitals, which aren't counted, often outweigh it.", "The isomer shift is against Ir metal, from the density at the nucleus by a straight line that is fitted to the measured shifts of 7 sites. So few sites make the known error itself unsure, and five of them are complex ions, which we calculated in salts of our own choice."]}, "run_times": {"this_property": ["r²SCAN single point with electric field gradients (14 atoms, 768 k-points): 4.0 min on 4 vCPUs (Intel Xeon).", "r²SCAN single point with electric field gradients on a coarser k-mesh as a check (14 atoms, 375 k-points): 1.8 min on 4 vCPUs (Intel Xeon).", "r²SCAN single point (14 atoms, 375 k-points): 29 s on 16 vCPUs (AMD EPYC).", "Together these used 31 vCPU-minutes."]}}